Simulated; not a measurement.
{"formula": "Rb7Au5O2", "space_group": "Immm", "property": "effective masses", "method": {"name": "r²SCAN without spin–orbit coupling or phonons, as the bare bands' conductivity masses, averaged over each edge's carriers at 300 K", "program": "The DFT code and BoltzTraP2 26.3.1"}, "notes": ["A carrier's mass is the harmonic mean over directions.", "The distance to the next band is the least at one k-point, among the states within 0.1 eV of the edge.", "Spin–orbit coupling on its heavy atoms can change the masses markedly.", "Values are capped at 50 mₑ. A heavier mass is only rough, and the interpolation's noise can make it far too light.", "Coordinates of k are in the reciprocal axes of the conventional cell.", "The remaining notes are on the crystal's structure and ground state.", "In an intermetallic compound, boride, carbide or silicide of a transition metal, the gap in r²SCAN can be too wide as well as too narrow.", "With spin–orbit coupling a gap in r²SCAN is usually too narrow, so it needn't be nearer the real one than the gap without."], "caution": "Some of these results are doubtful; see the notes after them.", "values": {"electron_mass_mₑ": 0.4, "electron_masses_by_direction_mₑ": {"along b": 0.25, "along a": 0.56, "along c": 0.6}, "electron_density_of_states_mass_mₑ": 0.43, "effective_density_of_conduction_states_at_300_K_per_cm3": 7e+18, "conduction_bottom_at": "zone-boundary point k = (0, 0, 1)", "distance_to_the_next_conduction_band_eV": 1.19, "hole_mass_mₑ": 3.6, "hole_masses_by_direction_mₑ": {"along a": 1.5, "along b": 5.4, "along c": "over 50"}, "hole_density_of_states_mass_mₑ": 5.3, "effective_density_of_valence_states_at_300_K_per_cm3": 3.1e+20, "valence_top_at": "zone-boundary point k = (0, 0.5, 0.5)", "distance_to_the_next_valence_band_eV": 0.07}, "structure": {"cell": {"a": 5.681, "b": 9.345, "c": 16.535}, "sites": [["Rb", "2a", 0, 0, 0], ["Rb", "4h", 0, 0.2108, 0.5], ["Rb", "8l", 0, 0.278, 0.1669], ["Au", "2d", 0.5, 0, 0.5], ["Au", "4i", 0, 0, 0.3079], ["Au", "4j", 0.5, 0, 0.1523], ["O", "4g", 0, 0.2849, 0]], "relaxed_in": "r²SCAN", "starting_structure": "a measured one from the Crystallography Open Database"}, "ground_state": {"method": "r²SCAN", "program": "dft", "energy_above_hull_meV_per_atom": 4, "magnetic_order": "none"}, "notes_on_the_results": {"notes": ["Holes, whose edge lies at the zone-boundary point k = (0, 0.5, 0.5): 1.53 mₑ along a, 5.37 along b and 4900 along c, with a harmonic mean of 3.57. Their density-of-states mass, with all bands and valleys, is 5.30 mₑ. At the edge's own wavevector, the next band lies 0.16 eV lower. Among the states within 0.1 eV of the edge, that vertical distance falls to about 0.07 eV.", "The gap of these bands, 0.83 eV, is well under HSE06's with spin–orbit coupling, 1.49, so a light band's mass is probably too light."], "on_the_method": {"known_error": "We have no test on bands as narrow as its holes', whose masses depend strongly on the functional, and whose real carriers often hop as small polarons."}}, "run_times": {"this_property": ["r²SCAN single point with band energies, 6 runs (14 atoms, 48 k-points): from 8 s (bands at 30 k-points) to 28 s (bands at 320 k-points) on 16 vCPUs (AMD EPYC), summing to 1.9 min.", "r²SCAN single point with band energies (14 atoms, 48 k-points, bands at 1 k-point): 14 s on 4 vCPUs (AMD EPYC).", "BoltzTraP2, band interpolation and Boltzmann transport (14 atoms, 3 bands, 480 irreducible k-points): 11 s on 4 vCPUs (AMD EPYC).", "Together these used 32 vCPU-minutes."]}}